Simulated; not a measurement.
{"formula": "SrMo2Ge2C", "space_group": "P4/mmm", "property": "Bader charges", "method": {"name": "r²SCAN, with Bader's analysis of the density", "program": "our DFT code", "known_error": "In our tests on over 100 crystals, our DFT code's and VASP's mean charges of an element differed by 0.01 e in the median, and by about 0.3 e at most, in perchlorates, where our DFT code's match a calculation with all the electrons."}, "notes": ["A Bader charge is not an oxidation state: in a salt it's usually smaller, and in an alloy it also counts how the atoms share the space.", "Our own script averages the atoms' charges, and gives any maximum of the density on a bond between two like atoms of a non-metal or metalloid to those atoms.", "Electrons between the atoms, as in an electride, count as an atom's unless the density has a maximum there."], "values": {"mean_charges_e": {"Sr": 1.38, "Mo": 0.75, "Ge": -0.7, "C": -1.46}, "mean_basin_volumes_Å3": {"Sr": 17.4, "Mo": 15.5, "Ge": 21.5, "C": 12.2}}, "structure": {"cell": {"a": 4.224, "c": 5.798}, "sites": [["Sr", "1a", 0, 0, 0], ["Mo", "2e", 0, 0.5, 0.5], ["Ge", "2h", 0.5, 0.5, 0.2229], ["C", "1b", 0, 0, 0.5]], "relaxed_in": "r²SCAN", "starting_structure": "a calculated one from the Alexandria database"}, "ground_state": {"method": "r²SCAN", "program": "our DFT code", "energy_above_hull_meV_per_atom": 74, "magnetic_order": "none"}, "run_times": {"this_property": ["Our DFT code, r²SCAN single point with Bader charges (6 atoms, 864 k-points): 16 s on 4 vCPUs (AMD EPYC)."]}}